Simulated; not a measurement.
{"formula": "Pd3Ga7", "space_group": "Im-3m", "property": "vacancy", "of": {"defect": "Pd vacancy", "charge": 0}, "method": {"name": "r²SCAN supercell, relaxed in a fixed cell", "program": "dft", "known_error": "In 25 pure metals the vacancy's energy was 0.3 eV from the measured one on average and up to 1.1 eV off; no alloy or metallic compound was checked, and of magnetic compounds only two oxides, whose O vacancies were 0.3 and 0.9 eV too high."}, "notes": ["It is in a supercell of 80 atoms that repeats every 12.4 Å.", "In the compound the chemical potential of Pd is at most its element's, and wherever it is lower, the vacancy costs less by as much."], "caution": "Some of these results are doubtful; see the notes after them.", "structure": {"cell": {"a": 8.78}, "sites": [["Pd", "12e", 0.3437, 0, 0], ["Ga", "12d", 0.25, 0, 0.5], ["Ga", "16f", 0.1638, 0.1638, 0.1638]], "relaxed_in": "r²SCAN", "starting_structure": "a calculated one from the Materials Project"}, "values": {"formation_energy_with_its_atom_put_in_its_element_eV": 2.04, "the_same_with_no_atom_moved_eV": 2.37, "element_as": "fcc Pd (space group Fm-3m, ferromagnetic in r²SCAN, unlike the real metal; the moments lower that metal by about 10 meV per Pd atom)", "change_of_net_moment_muB": 0.0}, "ground_state": {"method": "r²SCAN", "program": "dft", "energy_above_hull_meV_per_atom": 0, "magnetic_order": "none"}, "notes_on_the_results": {"notes": ["The energy with no atom moved is rough, since it adds the gain by relaxing as found on the relaxation's coarser k-points.", "Relaxing moves the nearest atoms: 8 Ga by 0.16 Å inwards on average; 1 Pd by 0.22 Å inwards.", "The final run's finer k-points raised the vacancy's energy by 0.13 eV, which is included. A learned potential (PET-OMat) gave DFT its first guess, and found no other low minimum by pushing the atoms around this vacancy."]}, "run_times": {"this_property": ["The learned potential PET-OMat, relaxations of a supercell with a vacancy (79 atoms, 1 defect position): 54 s on 16 vCPUs (AMD EPYC).", "r²SCAN relaxation in a fixed cell, 2 runs (16 k-points, 4 steps): 33 s (80 atoms) and 40 s (79 atoms) on 16 vCPUs (AMD EPYC).", "r²SCAN single point, 5 runs: from 11 s (20 atoms, 500 k-points) to 2.8 min (79 atoms, 5×5×5 k-mesh) on 16 vCPUs (AMD EPYC), summing to 5.4 min.", "r²SCAN single point (20 atoms, 4×4×4 k-mesh): 7 s on 4 vCPUs (AMD EPYC).", "Together these used 2.0 vCPU-hours.", "Its runs, timed or not, include those on the perfect crystal, but not any shared ones behind its element's energy."]}}